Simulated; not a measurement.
{"formula": "Rb4Fe2S5", "space_group": "P-1", "property": "surface energy and band edges", "of": {"face": "(0 1 -1)", "termination": "Rb, with 2 Rb at 0.34 Å beneath it as cut"}, "method": {"name": "r²SCAN+rVV10 on a slab, with HSE06 for the band edges that are marked so", "program": "dft", "known_error": "Magnets with a gap are untested, and on ten faces of other crystals ionisation energies were on average 0.8 eV too low in r²SCAN and 0.4 eV off in HSE06, and up to 1.7 and 1.1 too low."}, "notes": ["The slab was started in the crystal's magnetic order, and no other was tried at the face.", "The moments are sizes, for each element's outermost atoms, however deep those lie. Each is within a sphere whose radius is about 0.4 of its atom's shortest bond, so a change in that bond at the face changes the value by that alone.", "The cut breaks 15.1 Rb–S (3.20 to 3.78 Å) bonds per nm², for the two new faces together.", "The slab's atoms weren't shaken in DFT, so any distortion that orders the orbitals at the face may have been missed. In our tests with a U on six faces whose ions have a choice of orbitals, shaking lowered two surface energies, by 12 and 23%.", "The slab is bare and stoichiometric. A learned potential (PET-OMat) chose its cut and starting positions, from which r²SCAN+rVV10 relaxed it, with its middle held. A reconstruction may have been missed.", "The remaining notes are on the crystal's structure and ground state.", "Without a U, the gap in r²SCAN+rVV10 of a compound with moments on an open d shell can be several times too narrow.", "r²SCAN+rVV10 can choose the wrong magnetic order, or give one to a crystal that really has none."], "structure": {"cell": {"a": 7.27, "b": 8.558, "c": 10.34, "alpha": 77.73, "beta": 85.51, "gamma": 81}, "sites": [["Rb", "2i", 0.0492, 0.1101, 0.2538], ["Rb", "2i", 0.2188, 0.575, 0.3713], ["Rb", "2i", 0.4033, 0.7902, 0.9898], ["Rb", "2i", 0.4161, 0.8342, 0.5838], ["Fe", "2i", 0.0915, 0.4188, 0.9043], ["Fe", "2i", 0.2689, 0.2341, 0.7174], ["S", "2i", 0.0861, 0.1614, 0.9025], ["S", "2i", 0.1476, 0.1975, 0.5368], ["S", "2i", 0.2034, 0.4485, 0.0932], ["S", "2i", 0.2694, 0.5023, 0.7226], ["S", "2i", 0.4491, 0.909, 0.259]], "relaxed_in": "r²SCAN+rVV10", "starting_structure": "a calculated one from the Materials Project", "slab": {"atoms": 66, "thickness_A": 17.5, "surface_cell": {"a": 7.27, "b": 14.76, "gamma": 98.4}}}, "values": {"surface_energy_J_per_m2": 0.28, "ionisation_energy_eV": 3.63, "electron_affinity_eV": 2.33, "ionisation_energy_hse06_eV": 4.22, "electron_affinity_hse06_eV": 1.67, "gap_at_face_eV": 1.29, "tensile_surface_stress_averaged_over_directions_N_per_m": 0.1, "outer_atoms_move_out_from_slab_middle_A": {"Rb": -0.22}, "moment_within_spheres_of_topmost_atoms_μB": {"Fe": 3.39}, "their_moment_within_spheres_in_the_crystal_μB": {"Fe": 3.38}}, "ground_state": {"method": "r²SCAN+rVV10", "program": "dft", "energy_above_hull_meV_per_atom": 0, "magnetic_order": "antiferromagnetic"}, "run_times": {"this_property": ["The learned potential PET-OMat, first guess at the structure, which DFT may not use (22 atoms): 16 s on 4 vCPUs (AMD EPYC).", "The learned potential PET-OMat, screening and relaxations of candidate slabs, 3 runs (at most 96 atoms): from 1.8 min (1 face) to 6.0 min (13 faces) on 16 vCPUs, summing to 11 min.", "r²SCAN+rVV10 relaxation in a fixed cell, 6 runs (spin-polarised, cell with vacuum): from 66 s (44 atoms, 6 k-points, 5 steps) to 3.4 min (66 atoms, 4 k-points, 4 steps) on 16 vCPUs (Intel Xeon), summing to 15 min.", "r²SCAN+rVV10 single point, 12 runs (spin-polarised): from 26 s (22 atoms, 3×3×3 k-mesh) to 1.9 min (66 atoms, 9 k-points, cell with vacuum) on 16 vCPUs (Intel Xeon), summing to 12 min.", "r²SCAN+rVV10 single point with band energies, 4 runs (spin-polarised): from 15 s (22 atoms, 12 k-points, bands at 1 k-point) to 6.3 min (66 atoms, 6 k-points, bands at 17 k-points, cell with vacuum) on 16 vCPUs (Intel Xeon), summing to 16 min.", "HSE06 single point with band energies (22 atoms, 12 k-points, bands at 2 k-points, spin-polarised): 30 s on 32 vCPUs (AMD EPYC).", "HSE06 single point, 3 runs (44 atoms, spin-polarised, cell with vacuum): from 3.1 min (2 k-points) to 4.8 min (4 k-points) on 16 vCPUs (Intel Xeon), summing to 12 min.", "Together these used 18 vCPU-hours.", "These runs were for 3 cuts of its faces together."]}}